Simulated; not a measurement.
{"formula": "RbBO2", "space_group": "R-3c", "property": "relaxed structure and ground state", "method": {"name": "RPBE", "program": "dft", "in_general": "The crystal is relaxed with density functional theory in a plane-wave PAW code, using RPBE, a GGA functional, with spin. DFT starts from a learned potential's guess (PET-MAD or PET-OMat) where that lies near the starting structure, and from the starting structure too where the guess goes far. A few collinear magnetic orders are tried wherever a moment survives, and the relaxation keeps the starting symmetry unless such an order lowers it. All this is at 0 K, for perfectly ordered crystals, without zero-point energy, spin–orbit coupling, a Hubbard U or long-range dispersion forces."}, "values": {"volume_Å3_per_atom": 18.66, "density_g_per_cm3": 2.85, "formation_energy_eV_per_atom": -2.163, "band_gap_eV": 3.86, "least_direct_gap_eV": 3.86, "magnetic_order": "none"}, "structure": {"cell": {"a": 13.545, "c": 8.454}, "sites": [["Rb", "18e", 0.4428, 0, 0.25], ["B", "18e", 0.1081, 0, 0.25], ["O", "18e", 0.2063, 0, 0.25], ["O", "18e", 0.8964, 0, 0.25]], "relaxed_in": "RPBE", "starting_structure": "a measured one from the Crystallography Open Database", "before_relaxation": {"space_group": "R-3c", "cell": {"a": 13.157, "c": 7.743}, "sites": [["Rb", "18e", 0.4382, 0, 0.25], ["B", "18e", 0.1092, 0, 0.25], ["O", "18e", 0.2091, 0, 0.25], ["O", "18e", 0.8954, 0, 0.25]]}}, "measured": ["Measured at an unlisted temperature: a = 13.157 Å and c = 7.743 Å (Schmid and Schnick, Acta Crystallographica C, 2004; COD 2014187). The relaxed volume is 15.7% larger. In the measured cell, the relaxed fractional coordinates put every atom within 0.07 Å of its measured place. One Rb atom's 2 nearest Rb in the measured crystal lie at a mean of 3.52 Å, and in the relaxed one the same atoms lie at a mean of 3.81 Å. Either the calculation or the measurement may be at fault, since published coordinates are often much less sure than the cell."], "notes_on_the_results": {"notes": ["Relaxed RbBO₂: space group R-3c, 24 atoms in the primitive cell, 18.66 Å³ per atom, 2.85 g/cm³", "Neighbours: Rb has 7 O at 2.99 to 3.25 Å. B has 3 O (1 at 1.33 and 2 at 1.43 Å). O1 has 1 B at 1.33 Å and 5 Rb (2 at 2.99, 1 at 3.20 and 2 at 3.25 Å). O2 has 2 B at 1.43 Å (124° apart) and 2 Rb at 3.04 Å. The shortest Rb–B distance is 3.35 Å and Rb–Rb 3.81 Å.", "Formation energy: −2.163 eV per atom, from bcc Rb (space group Im-3m), α-rhombohedral B (space group R-3m) and O₂ molecules.", "Magnetism: no moments survive from a start with parallel spins.", "Band gap (RPBE): 3.86 eV, direct, at Γ."]}, "run_times": {"this_calculation": ["The learned potential PET-MAD, first guess at the structure, which DFT may not use (24 atoms): 9 s on 4 vCPUs (AMD EPYC).", "RPBE single point, 2 runs (24 atoms): 9 s (5×5×5 k-mesh) and 11 s (3×3×3 k-mesh, spin-polarised) on 4 vCPUs (AMD EPYC).", "RPBE relaxation, 2 runs (24 atoms, 3×3×3 k-mesh): 6 s (2 steps) and 9 s (7 steps) on 4 vCPUs (AMD EPYC).", "RPBE single point with band energies (24 atoms, 3×3×3 k-mesh, bands at 37 k-points): 5 s on 16 vCPUs (AMD EPYC).", "RPBE single point with band energies (24 atoms, 3×3×3 k-mesh, bands at 3 k-points): 5 s on 4 vCPUs (AMD EPYC).", "Together these used 4.6 vCPU-minutes."]}}